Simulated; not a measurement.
{"formula": "V2RuIr5", "space_group": "Pbam", "property": "Mössbauer parameters", "of": {"nucleus": "99Ru"}, "method": {"name": "r²SCAN", "program": "dft", "known_error": "In our tests its isomer shifts missed 11 measured ones by 0.06 mm/s on average, of a range of 1.9."}, "notes": ["The parameters are for atoms at rest. Velocities are for the γ ray of 89.4 keV. The coupling is eQVzz, for the excited level's tabulated quadrupole moment Q of +231 mb (Stone, IAEA, INDC(NDS)-0833, 2021).", "The isomer shift is against Ru metal, from the density at the nucleus by a straight line that is fitted to the measured shifts of 11 sites. Four of those are complex ions, which we calculated in salts of our own choice. We haven't compared this nucleus's calculated couplings with measured ones.", "Spin–orbit coupling is left out, which can move the gradients at and beside Ir. In our tests it moved some heavy elements' by next to nothing, and Bi's in Bi₂Se₃ by over half."], "structure": {"cell": {"a": 5.38, "b": 10.763, "c": 3.8}, "sites": [["V", "4g", 0.2451, 0.1228, 0], ["Ru", "2b", 0, 0, 0.5], ["Ir", "2d", 0, 0.5, 0.5], ["Ir", "4g", 0.2483, 0.876, 0], ["Ir", "4h", 0.0006, 0.7504, 0.5]], "relaxed_in": "r²SCAN", "starting_structure": "a calculated one from the Alexandria database"}, "values": {"sites": {"Ru": {"isomer_shift_mm_per_s": -0.05, "quadrupole_coupling_mm_per_s": -0.14, "Vzz_1e21_V_per_m2": -1.83, "asymmetry": 0.22, "Vzz_axis": "at 86° to its shortest bond (to V)"}}}, "ground_state": {"method": "r²SCAN", "program": "dft", "energy_above_hull_meV_per_atom": 10, "magnetic_order": "none"}, "notes_on_the_results": {"notes": ["By Löwdin's projections, Ru's d orbitals hold 7.28 electrons, and dxy + dx²−y² − (dxz + dyz)/2 − dz² is +0.05, with z along the axis of Vzz. These counts move charge from anions to cations, so they compare only between sites with like neighbours, and to about 0.03 electron. A positive imbalance makes Vzz more positive, but uneven p orbitals, which aren't counted, often outweigh it."]}, "run_times": {"this_property": ["r²SCAN single point with electric field gradients, 2 runs (16 atoms): 23 s (420 k-points) and 41 s (840 k-points) on 16 vCPUs (Intel Xeon).", "r²SCAN single point (16 atoms, 420 k-points): 30 s on 16 vCPUs (Intel Xeon).", "Together these used 25 vCPU-minutes."]}}